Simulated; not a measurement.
{"formula": "Ag6MnF12", "space_group": "R-3", "property": "electric field gradients and quadrupole couplings", "method": {"name": "r²SCAN+U (U = 1.7 eV on Mn)", "program": "dft", "known_error": "In our tests on 74 crystals, none a known magnet or with a U, 83 quadrupole couplings lay typically 10% from the measured ones, but small ones can be far off, and in four salts with nearly degenerate d orbitals Fe's Mössbauer splittings were mostly 1.6 to 3 times too large."}, "notes": ["The gradients are for atoms at rest. Vzz is the tensor's principal value of largest size. A coupling is the size of eQVzz/h, for the isotope's tabulated quadrupole moment Q (Stone, IAEA, INDC(NDS)-0833, 2021). A site's number counts its element's sites in the structure's order.", "The gradients are those of the magnetic state, whose order, uneven filling of the orbitals or slight distortion can give a site a gradient or an asymmetry that the structure's symmetry forbids. Where it makes a site's atoms differ, the largest is given. An NQR line leaves out the hyperfine field of that order, which would split it.", "The remaining notes are on the crystal's structure and ground state.", "r²SCAN+U can choose the wrong magnetic order, or give one to a crystal that really has none."], "caution": "Some of these results are doubtful; see the notes after them.", "structure": {"cell": {"a": 10.016, "c": 9.534}, "sites": [["Ag", "18f", 0.0436, 0.2476, 0.6531], ["Mn", "3a", 0, 0, 0], ["F", "18f", 0.0224, 0.2342, 0.4001], ["F", "18f", 0.0562, 0.1707, 0.8917]], "relaxed_in": "r²SCAN+U (U = 1.7 eV on Mn)", "starting_structure": "a calculated one from the Alexandria database"}, "values": {"sites": {"Ag": {"Vzz_1e21_V_per_m2": 2.48, "asymmetry": 0.44}, "Mn": {"Vzz_1e21_V_per_m2": 0.2, "asymmetry": 0.0, "Vzz_axis": "along c", "isotope": "55Mn", "quadrupole_coupling_size_MHz": 1.61, "highest_NQR_line_MHz": 0.482}, "F1": {"Vzz_1e21_V_per_m2": 6.16, "asymmetry": 0.54}, "F2": {"Vzz_1e21_V_per_m2": 13.2, "asymmetry": 0.16}}}, "ground_state": {"method": "r²SCAN+U", "program": "dft", "energy_above_hull_meV_per_atom": 7, "magnetic_order": "ferromagnetic"}, "notes_on_the_results": {"notes": ["By Löwdin's projections, Mn's d orbitals hold 4.77 electrons, and dxy + dx²−y² − (dxz + dyz)/2 − dz² is −0.01, with z along the axis of Vzz. These counts move charge from anions to cations, so they compare only between sites with like neighbours, and to about 0.03 electron. A positive imbalance makes Vzz more positive, but uneven p orbitals, which aren't counted, often outweigh it.", "At Ag, F1 and F2, a coarser mesh of k-points may change the gradient by up to a quarter, or by 0.04 × 10²¹ V/m² where it is small.", "The remaining notes are on the crystal's structure and ground state.", "The electrons with a U may settle in several states, and this is the lowest that a search found in this cell.", "The ground state's Fermi level lies about 0.3 eV below a gap of about 0.9 eV, with 2 holes between them for every 19 atoms.", "The crystal comes out as a metal with its U, which suits insulators: a U favours moments, and an order of charges or orbitals that would open a gap can be missed."]}, "run_times": {"this_property": ["r²SCAN+U single point with electric field gradients, 2 runs (19 atoms, spin-polarised): 45 s (325 k-points) and 1.7 min (800 k-points) on 16 vCPUs (AMD EPYC).", "r²SCAN+U single point (19 atoms, 324 k-points, spin-polarised): 56 s on 16 vCPUs (AMD EPYC).", "Together these used 54 vCPU-minutes."]}}